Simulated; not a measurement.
{"formula": "Sr2AlMoO6", "space_group": "I4/mmm", "property": "band gap", "method": {"name": "HSE06, without phonons or spin–orbit coupling", "program": "dft", "known_error": "In our one test on a magnet of a 4d or 5d metal HSE06's gap was about 2 eV wider than the measured one, and in 44 magnetic insulators of 3d metals it missed by 0.7 eV on average."}, "notes": ["Those differ slightly, which adds to the error of any difference between the runs, and can by itself fail a check.", "Whether the gap is direct is judged in the zone of the magnetic cell, which is twice as large as the crystal's primitive cell and folds its bands.", "An atomic sphere holds only a third to three quarters of a 4d or 5d ion's spin.", "The remaining notes are on the crystal's structure and ground state.", "The gap in r²SCAN+U may be too narrow, but a U on Mo or W can also open a gap in a crystal that is really a metal.", "r²SCAN+U can choose the wrong magnetic order, or give one to a crystal that really has none.", "A U can give moments to a compound with one d electron that really has none, as it does the metal SrVO₃, and VO₂, whose ions really pair."], "caution": "Some of these results are doubtful; see the notes after them.", "structure": {"cell": {"a": 5.529, "c": 7.614}, "sites": [["Sr", "4d", 0, 0.5, 0.25], ["Al", "2a", 0, 0, 0], ["Mo", "2b", 0, 0, 0.5], ["O", "4e", 0, 0, 0.2507], ["O", "8h", 0.2439, 0.2439, 0]], "relaxed_in": "r²SCAN+U (U = 2.7 eV on Mo)", "starting_structure": "a calculated one from the Alexandria database"}, "values": {"band_gap_eV": 1.31, "gap_type": "direct", "least_direct_gap_eV": 1.31, "sizes_of_the_largest_moments_within_atomic_spheres_μB": {"Mo": 0.48}}, "ground_state": {"method": "r²SCAN+U", "program": "dft", "energy_above_hull_meV_per_atom": 0, "band_gap_eV": 0.83, "magnetic_order": "antiferromagnetic"}, "notes_on_the_results": {"notes": ["HSE06 can hold up moments and open a false gap in a compound of a 4d or 5d metal that is really a metal, as many ruthenates and molybdates are.", "The remaining notes are on the crystal's structure and ground state.", "The crystal's relaxation began in space group C2/m with 10 atoms in the primitive cell, and ended within 0.03 Å of the higher symmetry of space group I4/mmm.", "Against the structure on which the magnetic orders were first compared, the lowest one's relaxation shifts atoms by up to 0.06 Å."]}, "run_times": {"this_property": ["HSE06 single point with band energies (20 atoms, 32 k-points, bands at 3 k-points, spin-polarised): 35 s on 16 vCPUs (AMD EPYC).", "PBEsol+U single point, 2 runs (20 atoms, 12 k-points, spin-polarised): 9 to 10 s each on 4 vCPUs (AMD EPYC).", "PBEsol+U search for the lowest filling of the orbitals (20 atoms, 12 k-points, spin-polarised, light settings): 35 s on 4 vCPUs (AMD EPYC).", "HSE06 single point with band energies (20 atoms, 32 k-points, bands at 3 k-points, spin-polarised): 3.5 min on 16 vCPUs (AMD EPYC).", "Together these used 69 vCPU-minutes."]}}